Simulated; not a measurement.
{"material": "monolayer SnSe₂ on Ta(110)", "family": "contacts to monolayer semiconductors", "design": {"channel": "SnSe2", "contact": "Ta", "face": null}, "system": "monolayer SnSe₂ on Ta(110)", "channel": "SnSe₂", "contact": "Ta", "contact_structure": "bcc", "contact_face": "(110)", "method": "One unstrained sheet on a slab of the contact, relaxed in r²SCAN+rVV10 by our DFT code, with 0.1 eV of Gaussian smearing, from a structure that the learned potential PET-MAD had chosen and relaxed. The free sheet's HSE06 band edges, with spin–orbit shifts from r²SCAN in VASP, are placed by the electrostatic potential at the sheet's innermost atoms. The values are the cells' weighted mean.", "check_against_measurements": {"summary": "Against published spectra of 18 monolayers on clean conductors (such as those of Bruix et al.), hole barriers were 0.20 eV off (root mean square, and 0.64 at worst), and the change from one channel to another 0.13 eV off, while three monolayer transistors' electron barriers (Xing et al. and Liu et al.) were 0.16 to 0.63 eV under the calculated ones. The change from one contact to another is much less sure: in those spectra it was 0.23 eV off, no better than predicting no change (0.20), and in devices, mostly of thicker flakes that were calculated as one sheet, it was 0.34 eV off against 0.42, a gain that rests on one laboratory's series, with only 5 of 14 large calculated changes measured at half their size or more. One more measured contact gave no result, as its relaxation didn't settle. A later comparison, with one spectrum each of MoSSe, WSSe, PtTe₂, phosphorene, arsenene and PbI₂ (such as that of Sakano et al.), was worse: their hole barriers were 0.38 eV off (0.73 for phosphorene), and a change of channel 0.41 eV, against 0.73 for predicting none. Beyond those, only the dichalcogenides of Mo and W, PtSe₂, InSe and GaSe were compared. The other properties, the metallic compounds and most of the other contacts weren't.", "properties": {"electron barrier": {"bar": "missed, with an error of 0.23 eV in a change of contact in spectra, against 0.20 for predicting no change, though it met the bar in devices and, over all the spectra, for a change of channel", "least_change_taken_as_resolved": "0.45 eV"}, "hole barrier": {"bar": "missed, with an error of 0.23 eV in a change of contact in spectra, against 0.20 for predicting no change, though it met the bar in devices and, over all the spectra, for a change of channel", "least_change_taken_as_resolved": "0.45 eV"}}, "failed": {"a barrier's change between two contacts, against spectra": "an error in a change of 0.23 eV, against a bar of 0.40 and 0.20 for predicting no change, though it beat that against devices"}}, "limits": "This is an ideal, clean and static contact to an undoped sheet, unlike a metal that is evaporated straight onto one. The free sheet's edges are moved rigidly, which leaves out the contact's screening of the gap and the mixing of their states. Barriers read from transistors can be far lower. Only pure Fe, Co and Ni have spin, and no charge density wave is looked for, though a contact's free top layer can relax into one. The sheet can shift one thin slab's work function by up to about 0.3 eV.", "caution": "Some of these results are doubtful; see the notes after them.", "definitions": "The electron barrier is the sheet's conduction edge less the Fermi level, and the hole barrier the Fermi level less its valence edge. The spacing is between the two facing planes of atoms. The work of separation parts the two without letting either relax.", "free_sheet": {"structure": "1T", "lattice_A": [3.816, 3.816], "ionisation_energy_eV": 6.482, "electron_affinity_eV": 5.047}, "values": {"electron_barrier_eV": 0.625, "hole_barrier_eV": 0.81, "work_function_of_slab_underside_eV": 4.901, "vacuum_level_change_on_adding_sheet_eV": 0.741, "rigid_work_of_separation_J_per_m2": 6.394, "spacing_between_outer_planes_A": 1.88}, "cells": [{"contact_thickness": "4 planes", "contact_strains": [0.0234, 0.0027], "area_A2": 63.06, "weight": 0.5, "values": {"electron_barrier_eV": 0.63, "hole_barrier_eV": 0.805, "work_function_of_slab_underside_eV": 4.902, "vacuum_level_change_on_adding_sheet_eV": 0.743, "rigid_work_of_separation_J_per_m2": 6.41, "spacing_between_outer_planes_A": 1.88}, "largest_force_eV_per_A": 0.033, "structure_from_learned_potential": {"cell_A": [[0.0, 6.61, 0.0], [-9.54, -3.305, 0.0], [0.0, 0.0, 27.576]], "symbols": ["Sn", "Se", "Se", "Sn", "Se", "Se", "Sn", "Se", "Se", "Sn", "Se", "Se", "Sn", "Se", "Se", "Ta", "Ta", "Ta", "Ta", "Ta", "Ta", "Ta", "Ta", "Ta", "Ta", "Ta", "Ta", "Ta", "Ta", "Ta", "Ta", "Ta", "Ta", "Ta", "Ta", "Ta", "Ta", "Ta", "Ta", "Ta", "Ta", "Ta", "Ta", "Ta", "Ta", "Ta", "Ta"], "positions_A": [[-9.159, -0.1, 18.812], [-9.054, 2.175, 20.234], [-7.157, -0.087, 15.644], [-5.182, -0.077, 18.871], [-5.294, 2.17, 20.344], [-4.291, 1.7, 15.726], [-7.124, 3.252, 18.682], [-7.182, 5.427, 20.281], [-4.051, 4.943, 15.738], [-1.571, 0.002, 18.923], [-1.4, 2.148, 20.553], [-0.724, 1.638, 15.734], [-3.258, 3.298, 18.986], [-3.373, 5.469, 20.576], [-0.466, 5.011, 15.721], [-7.15, -1.739, 13.76], [-4.818, -0.017, 13.909], [-7.155, 1.729, 13.865], [0.004, 0.031, 13.862], [-2.445, 1.66, 13.824], [-4.765, 3.33, 13.866], [0.051, 3.29, 13.908], [-2.328, 4.969, 13.825], [-7.155, 3.305, 11.56], [-4.77, -1.652, 11.56], [-7.155, 0.0, 11.56], [0.0, 4.957, 11.56], [-2.385, 0.0, 11.56], [-4.77, 1.652, 11.56], [0.0, 1.652, 11.56], [-2.385, 3.305, 11.56], [-7.155, 1.652, 9.186], [-4.77, 3.305, 9.186], [-7.155, -1.652, 9.186], [0.0, 3.305, 9.186], [-2.385, 4.957, 9.186], [-4.77, 0.0, 9.186], [0.0, 0.0, 9.186], [-2.385, 1.652, 9.186], [-7.155, 0.0, 7.0], [-4.77, 1.652, 7.0], [-7.155, 3.305, 7.0], [0.0, 1.652, 7.0], [-2.385, 3.305, 7.0], [-4.77, -1.652, 7.0], [0.0, 4.957, 7.0], [-2.385, 0.0, 7.0]]}, "structure_after_dft": {"cell_A": [[0.0, 6.61, 0.0], [-9.54, -3.305, 0.0], [0.0, 0.0, 27.576]], "symbols": ["Sn", "Se", "Se", "Sn", "Se", "Se", "Sn", "Se", "Se", "Sn", "Se", "Se", "Sn", "Se", "Se", "Ta", "Ta", "Ta", "Ta", "Ta", "Ta", "Ta", "Ta", "Ta", "Ta", "Ta", "Ta", "Ta", "Ta", "Ta", "Ta", "Ta", "Ta", "Ta", "Ta", "Ta", "Ta", "Ta", "Ta", "Ta", "Ta", "Ta", "Ta", "Ta", "Ta", "Ta", "Ta"], "positions_A": [[-9.101, -0.088, 18.916], [-9.046, 2.185, 20.363], [-7.155, -0.013, 15.585], [-5.225, -0.085, 18.92], [-5.283, 2.185, 20.37], [-4.182, 1.684, 15.718], [-7.162, 3.285, 18.764], [-7.164, 5.419, 20.431], [-4.132, 4.932, 15.718], [-1.528, -0.009, 18.96], [-1.419, 2.159, 20.571], [-0.638, 1.622, 15.719], [-3.263, 3.297, 18.965], [-3.367, 5.465, 20.575], [-0.586, 4.986, 15.718], [-7.155, -1.745, 13.751], [-4.803, -0.006, 13.84], [-7.155, 1.744, 13.761], [-0.014, 0.004, 13.826], [-2.395, 1.652, 13.824], [-4.755, 3.311, 13.826], [0.033, 3.297, 13.841], [-2.375, 4.958, 13.823], [-7.155, 3.305, 11.514], [-4.77, -1.652, 11.514], [-7.155, 0.0, 11.514], [0.0, 4.957, 11.514], [-2.385, 0.0, 11.514], [-4.77, 1.652, 11.514], [0.0, 1.652, 11.514], [-2.385, 3.305, 11.514], [-7.155, 1.652, 9.22], [-4.77, 3.305, 9.22], [-7.155, -1.652, 9.22], [0.0, 3.305, 9.22], [-2.385, 4.957, 9.22], [-4.77, 0.0, 9.22], [0.0, 0.0, 9.22], [-2.385, 1.652, 9.22], [-7.155, 0.0, 7.021], [-4.77, 1.652, 7.021], [-7.155, 3.305, 7.021], [0.0, 1.652, 7.021], [-2.385, 3.305, 7.021], [-4.77, -1.652, 7.021], [0.0, 4.957, 7.021], [-2.385, 0.0, 7.021]]}}, {"contact_thickness": "5 planes", "contact_strains": [0.0234, 0.0027], "area_A2": 63.06, "weight": 0.5, "values": {"electron_barrier_eV": 0.621, "hole_barrier_eV": 0.814, "work_function_of_slab_underside_eV": 4.899, "vacuum_level_change_on_adding_sheet_eV": 0.738, "rigid_work_of_separation_J_per_m2": 6.377, "spacing_between_outer_planes_A": 1.879}, "largest_force_eV_per_A": 0.013, "structure_from_learned_potential": {"cell_A": [[0.0, 6.61, 0.0], [-9.54, -3.305, 0.0], [0.0, 0.0, 29.869]], "symbols": ["Sn", "Se", "Se", "Sn", "Se", "Se", "Sn", "Se", "Se", "Sn", "Se", "Se", "Sn", "Se", "Se", "Ta", "Ta", "Ta", "Ta", "Ta", "Ta", "Ta", "Ta", "Ta", "Ta", "Ta", "Ta", "Ta", "Ta", "Ta", "Ta", "Ta", "Ta", "Ta", "Ta", "Ta", "Ta", "Ta", "Ta", "Ta", "Ta", "Ta", "Ta", "Ta", "Ta", "Ta", "Ta", "Ta", "Ta", "Ta", "Ta", "Ta", "Ta", "Ta", "Ta"], "positions_A": [[-16.714, 3.335, 21.065], [-16.728, 5.496, 22.691], [-13.761, 4.92, 18.035], [-12.828, 3.359, 21.267], [-12.928, 5.528, 22.869], [-10.188, 4.979, 18.048], [-14.77, 6.591, 21.207], [-14.84, 8.847, 22.666], [-13.654, 8.284, 18.046], [-9.134, 3.277, 21.183], [-9.079, 5.541, 22.629], [-7.147, 3.34, 17.958], [-11.098, 6.661, 21.246], [-10.976, 8.828, 22.852], [-10.076, 8.224, 18.034], [-7.15, -1.565, 16.109], [-4.764, -0.015, 16.175], [-7.151, 1.574, 16.148], [0.058, 0.008, 16.215], [-2.403, 1.646, 16.138], [-4.816, 3.311, 16.214], [0.003, 3.289, 16.176], [-2.356, 4.952, 16.136], [-7.155, 3.305, 13.875], [-4.77, -1.652, 13.875], [-7.155, 0.0, 13.875], [0.0, 4.957, 13.875], [-2.385, 0.0, 13.875], [-4.77, 1.652, 13.875], [0.0, 1.652, 13.875], [-2.385, 3.305, 13.875], [-7.155, 1.652, 11.543], [-4.77, 3.305, 11.543], [-7.155, -1.652, 11.543], [0.0, 3.305, 11.543], [-2.385, 4.957, 11.543], [-4.77, 0.0, 11.543], [0.0, 0.0, 11.543], [-2.385, 1.652, 11.543], [-7.155, 0.0, 9.182], [-4.77, 1.652, 9.182], [-7.155, 3.305, 9.182], [0.0, 1.652, 9.182], [-2.385, 3.305, 9.182], [-4.77, -1.652, 9.182], [0.0, 4.957, 9.182], [-2.385, 0.0, 9.182], [-7.155, -1.652, 7.0], [-4.77, 0.0, 7.0], [-7.155, 1.652, 7.0], [0.0, 0.0, 7.0], [-2.385, 1.652, 7.0], [-4.77, 3.305, 7.0], [0.0, 3.305, 7.0], [-2.385, 4.957, 7.0]]}, "structure_after_dft": {"cell_A": [[0.0, 6.61, 0.0], [-9.54, -3.305, 0.0], [0.0, 0.0, 29.869]], "symbols": ["Sn", "Se", "Se", "Sn", "Se", "Se", "Sn", "Se", "Se", "Sn", "Se", "Se", "Sn", "Se", "Se", "Ta", "Ta", "Ta", "Ta", "Ta", "Ta", "Ta", "Ta", "Ta", "Ta", "Ta", "Ta", "Ta", "Ta", "Ta", "Ta", "Ta", "Ta", "Ta", "Ta", "Ta", "Ta", "Ta", "Ta", "Ta", "Ta", "Ta", "Ta", "Ta", "Ta", "Ta", "Ta", "Ta", "Ta", "Ta", "Ta", "Ta", "Ta", "Ta", "Ta"], "positions_A": [[-16.716, 3.331, 21.048], [-16.717, 5.459, 22.724], [-13.684, 4.931, 18.027], [-12.811, 3.34, 21.257], [-12.922, 5.506, 22.869], [-10.147, 4.989, 18.031], [-14.778, 6.561, 21.21], [-14.837, 8.836, 22.651], [-13.706, 8.292, 18.032], [-9.112, 3.256, 21.207], [-9.057, 5.532, 22.648], [-7.158, 3.299, 17.9], [-11.084, 6.643, 21.253], [-10.969, 8.81, 22.866], [-10.174, 8.237, 18.028], [-7.156, -1.559, 16.076], [-4.762, 0.002, 16.137], [-7.153, 1.56, 16.068], [0.039, -0.001, 16.154], [-2.38, 1.654, 16.133], [-4.81, 3.304, 16.153], [-0.008, 3.308, 16.137], [-2.393, 4.958, 16.135], [-7.155, 3.305, 13.831], [-4.77, -1.652, 13.831], [-7.155, 0.0, 13.831], [0.0, 4.957, 13.831], [-2.385, 0.0, 13.831], [-4.77, 1.652, 13.831], [0.0, 1.652, 13.831], [-2.385, 3.305, 13.831], [-7.155, 1.652, 11.546], [-4.77, 3.305, 11.546], [-7.155, -1.652, 11.546], [0.0, 3.305, 11.546], [-2.385, 4.957, 11.546], [-4.77, 0.0, 11.546], [0.0, 0.0, 11.546], [-2.385, 1.652, 11.546], [-7.155, 0.0, 9.238], [-4.77, 1.652, 9.238], [-7.155, 3.305, 9.238], [0.0, 1.652, 9.238], [-2.385, 3.305, 9.238], [-4.77, -1.652, 9.238], [0.0, 4.957, 9.238], [-2.385, 0.0, 9.238], [-7.155, -1.652, 7.048], [-4.77, 0.0, 7.048], [-7.155, 1.652, 7.048], [0.0, 0.0, 7.048], [-2.385, 1.652, 7.048], [-4.77, 3.305, 7.048], [0.0, 3.305, 7.048], [-2.385, 4.957, 7.048]]}}], "notes_on_the_results": {"notes": ["a bond in the sheet has changed by over 10%, so the barriers only say where the free sheet's edges would lie"]}, "run_times": ["starting structure from the learned potential PET-MAD, 2 runs (47 to 55 atoms): 64 to 72 s each on 16 vCPUs (AMD EPYC).", "r²SCAN+rVV10 relaxation in our DFT code, 2 runs (47 to 55 atoms): 221 to 329 s each on 16 vCPUs (AMD EPYC).", "r²SCAN+rVV10 single point in our DFT code, 2 runs (47 to 55 atoms): 154 to 220 s each on 16 vCPUs (AMD EPYC).", "r²SCAN+rVV10 single points on the whole and its two parts in our DFT code, 2 runs (47 to 55 atoms): 114 to 191 s each on 16 vCPUs (AMD EPYC)."]}